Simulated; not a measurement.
{"formula": "Ni4Rh3Ir", "space_group": "C2/m", "property": "relaxed structure and formation energy", "method": {"name": "r²SCAN", "program": "dft", "known_error": "On magnetic metals in our tests, it missed measured formation enthalpies by 0.08 eV per atom and volumes by 2% on average. Its competing phases and elements may have used any of our builds. Put on one zero, their energies agreed within 0.13 meV per atom in nine of ten, but about one magnetic run in fifty ended in another state."}, "notes": ["A learned potential took the relaxation's first steps, and DFT finished it. No distortion of lower symmetry was looked for, except any that an order of spins or orbitals brings, so the crystal may be unstable against one.", "The values with spin–orbit coupling rest on a further run, with no atom moved and the spins started along c. All the others leave it out.", "The hull is built from a list of measured and predicted phases of these elements, in the same method. Most of those were relaxed by a learned potential and then loosely by DFT, which in a few left the potential's cell as it was.", "In our tests the cohesive energies of 22 transition metals missed by 0.4 eV per atom on average, and a compound carries its elements' errors in proportion.", "The states at the Fermi level are averaged over about 0.1 eV.", "A label such as Ni1 counts that element's sites, in the structure's order.", "The formation energy is relative to ferromagnetic fcc Ni, fcc Rh and fcc Ir.", "Our list of phases has no other structure of this formula, so none was compared.", "The magnetic orders were compared without spin–orbit coupling, which is strong on Rh and Ir, and can change which is lowest.", "r²SCAN can give a metal moments that are too large, or that the real one lacks, and can choose the wrong order."], "caution": "Some of these results are doubtful; see the notes after them.", "values": {"formation_energy_eV_per_atom": 0.051, "energy_above_hull_meV_per_atom": 62, "cohesive_energy_eV_per_atom": 5.21, "band_gap_eV": 0.0, "states_at_fermi_level_per_eV_per_atom": 1.13, "unenhanced_sommerfeld_coefficient_mJ_per_K2_per_mol_of_atoms": 2.67, "density_g_per_cm3": 12.21, "volume_Å3_per_atom": 12.5, "magnetic_order": "ferromagnetic", "kind_of_order_is_decided_in_this_method": false, "net_moment_μB_per_formula_unit": 7.03, "formation_energy_with_spin_orbit_eV_per_atom": 0.047, "band_gap_with_spin_orbit_eV": 0.0, "states_at_fermi_level_with_spin_orbit_per_eV_per_atom": 1.2, "dimensions_of_bonding": 3, "is_polar": false, "nearest_neighbours_Å": {"Ni–Ir": 2.59, "Ni–Rh": 2.59}, "neighbours": {"Ni1": "5 Rh (1 at 2.59, 2 at 2.60 and 2 at 2.61 Å), 3 Ir (1 at 2.59 and 2 at 2.60 Å) and 4 Ni (2 at 2.61 and 2 at 2.62 Å) [cuboctahedron]", "Ni2": "7 Rh (3 at 2.59, 3 at 2.60 and 1 at 2.61 Å), 1 Ir at 2.59 Å and 4 Ni (2 at 2.62 and 2 at 2.63 Å) [cuboctahedron]", "Rh1": "8 Ni at 2.60 Å and 4 Rh at 2.62 Å [cuboctahedron]", "Rh2": "8 Ni (4 at 2.59, 1 at 2.60 and 3 at 2.61 Å), 2 Ir at 2.62 Å and 2 Rh at 2.62 Å [cuboctahedron]", "Ir": "8 Ni (4 at 2.59 and 4 at 2.60 Å) and 4 Rh at 2.62 Å [cuboctahedron]"}, "shortest_distances_of_other_pairs_Å": {"Ir–Ir": 3.71}, "lowest_mixture_of_other_formulas": [{"formula": "Ni4Rh", "space_group": "I4/m", "share_of_atoms": 0.625, "formation_energy_eV_per_atom": -0.002, "structure_is_from": "Alexandria"}, {"formula": "Rh2Ir", "space_group": "Immm", "share_of_atoms": 0.375, "formation_energy_eV_per_atom": -0.025, "structure_is_from": "Alexandria"}], "energy_above_that_mixture_meV_per_atom": 62}, "structure": {"cell": {"a": 8.173, "b": 3.708, "c": 7.405, "beta": 116.95}, "sites": [["Ni", "4i", 0.2497, 0, 0.3758], ["Ni", "4i", 0.2503, 0, 0.8744], ["Rh", "2a", 0, 0, 0], ["Rh", "4i", 0.4977, 0, 0.2493], ["Ir", "2c", 0, 0, 0.5]], "relaxed_in": "r²SCAN", "before_relaxation": {"source": "a calculated one from the Alexandria database", "space_group": "C2/m", "cell": {"a": 8.08, "b": 3.762, "c": 7.528, "beta": 117.71}, "sites": [["Ni", "4i", 0.2497, 0, 0.3765], ["Ni", "4i", 0.2503, 0, 0.8737], ["Rh", "2a", 0, 0, 0], ["Rh", "4i", 0.4981, 0, 0.2503], ["Ir", "2c", 0, 0, 0.5]]}}, "notes_on_the_results": {"notes": ["The magnetic order is undecided, since the lowest states are too close to rank with confidence."]}, "run_times": {"relaxation_and_ground_state": ["The learned potential PET-OMat, first guess at the structure, which DFT may not use (8 atoms): 10 s on 4 vCPUs (AMD EPYC).", "r²SCAN single point, 3 runs (8 atoms): from 13 s to 16 s (both of those: 108 k-points, spin-polarised) on 4 vCPUs (AMD EPYC), summing to 45 s.", "r²SCAN single point, 46 runs: from 10 s (8 atoms, 480 k-points, spin-polarised, light settings) to 54 s (16 atoms, 490 k-points, spin-polarised) on 16 vCPUs, summing to 18 min.", "r²SCAN relaxation, 11 runs: from 13 s (8 atoms, 400 k-points, 6 steps) to 72 s (16 atoms, 490 k-points, spin-polarised, 4 steps) on 16 vCPUs, summing to 7.3 min.", "r²SCAN single point, 2 runs (8 atoms, 480 k-points, spin-polarised, light settings): 2.6 to 2.8 min each on 16 vCPUs (AMD EPYC).", "r²SCAN single point with band energies, 2 runs (8 atoms, 980 k-points, bands at 294 k-points, spin-polarised): 33 to 34 s each on 16 vCPUs (AMD EPYC).", "r²SCAN single point with density of states (8 atoms, 240 k-points, 1,920-point k-mesh for the density of states, spin-polarised): 20 s on 16 vCPUs (AMD EPYC).", "r²SCAN+SOC single point with density of states (8 atoms, 240 k-points, 1,920-point k-mesh for the density of states): 76 s on 16 vCPUs (AMD EPYC).", "Together these used 9.0 vCPU-hours."]}}